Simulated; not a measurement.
{"material": "amorphous SiO₂/largely crystalline HfO₂ with an oxide layer of 50% Nb and 50% W", "family": "dipole layers between amorphous silica and largely crystalline hafnia", "design": {"dopant": "W", "codopant": "Nb", "share": 50}, "added_cations_1e14_per_cm2": {"Nb": 3.63, "W": 3.63}, "method": "Learned potentials made this structure. NEP89 quenched the two films, and PET-MAD relaxed them, and then, with every mass set to 25 u, melted the middle of the stack at 5000 K, held it at 3200 K for 4.5 ps, cooled it to 1400 K in 9 ps and then to 100 K, and relaxed it. r²SCAN at 500 eV (PAW, Γ point, dipole correction) then relaxed it for up to 12 steps, towards 0.12 eV/Å. Atoms tagged 0 stayed where the potentials put them, and those tagged 2 moved as one body. The undoped stacks' and crystalline oxides' values were calculated beforehand in the DFT code, with the same PAW files. A threshold shift is the vacuum step of a blank, which is the same stack with a layer of HfO₂, less this stack's.", "check_against_measurements": "This method missed its check: for six elements, differences between mean shifts were 0.32 V off, where 0.25 was allowed and predicting no change gives 0.44. That supports a large change's direction, and not its size. The other quantities are unchecked. No measured shift was compared for Nb. No measured shift was compared for W.", "limits": "There is no silicon channel, gate metal or fixed charge, and the layer was put at the interface by hand. The potentials have no explicit long-range electrostatics. PET-MAD's energies favour large dipoles more than r²SCAN's do, so it probably exaggerates differences between layers. The slab's free faces can set its gap. The melt's height is fixed by an assumed volume for each oxide, which the added thickness mostly repeats.", "note": "This is one small glass. Its step scatters from glass to glass by 0.6 to 1.2 V, depending on the layer, so only the mean of many is a prediction. A state's shares are as the DFT code divides it among the atoms, and another division would give other shares.", "zero_of_the_shifts": "The blank only adds HfO₂ to HfO₂, which should shift nothing, yet its vacuum step lies 0.26 ± 0.05 V from that of the stack with no layer, for an unknown cause. So the zero of these shifts is unsure by about that much, and those from the blank were mostly more negative than the measured ones. This layer's mean shift is negative from the blank and positive from the stack with no layer, so the calculation doesn't show which way it moves a threshold.", "threshold_shift_of_all_cells_V": {"mean": -0.251, "standard_error": 0.067, "cells": 125, "mean_from_the_stack_with_no_layer": 0.015}, "r2SCAN": {"vacuum_step_hafnia_less_silica_eV": -0.569, "slab_gap_eV": 2.473, "highest_filled_state_shares": {"O": 0.94, "Si": 0.0, "Hf": 0.06, "W": 0.0, "Nb": 0.0}, "lowest_empty_state_shares": {"O": 0.37, "Si": 0.01, "Hf": 0.01, "W": 0.42, "Nb": 0.18}, "threshold_shift_V": 0.115, "largest_force_left_eV_per_angstrom": 0.076, "dopants": {"Nb": {"effective_coordination_number": 5.08, "oxygen_bond_angstrom": 1.95, "share_of_its_oxygens_on_Si": 0.35, "share_of_its_oxygens_on_Hf": 0.55}, "W": {"effective_coordination_number": 4.45, "oxygen_bond_angstrom": 1.834, "share_of_its_oxygens_on_Si": 0.21, "share_of_its_oxygens_on_Hf": 0.47}}, "Si_O_Si_bridges": 41, "oxygens_on_one_Si": 15, "O_O_bonds": 0}, "structure_from_the_learned_potentials": {"cell_angstrom": [10.5, 10.5, 31.0], "elements": "O O Si Si Si O O O Si O O Si O O Si O Si O Si Si O O O O O Si O Si O O O O Si O Si Si O O Si O O O O Si O O O O O O Si O O Si O O O O O O Si O Si O Si Si O O O Si Si O O O O O O O Hf O O Hf O Hf O Hf Hf O Hf O Hf Hf O O Hf O O O Hf O O O O O O Hf O O Hf O O Hf O O Hf O Hf O Hf O Hf Hf Hf O Hf O Hf O O O Hf O O O O O O O O O Hf O O Hf O O W O O W W Nb O O O O O O O O O W O O O O O Nb Nb O O O Nb O", "tags": "111000111001100110111010000111100000001000100111101011110011111010111000221111211121221112211211222122211221112111112111122122111212121122111112111111111111111111111111111111", "positions_angstrom": [[5.586, 9.142, 10.868], [8.607, 6.793, 15.83], [0.804, 6.296, 11.324], [5.177, 0.056, 7.177], [10.236, 8.836, 7.563], [8.065, 0.122, 8.876], [3.376, 0.314, 14.914], [0.349, 0.636, 10.305], [8.742, 10.072, 15.213], [1.141, 4.42, 7.957], [4.697, 5.555, 5.997], [1.247, 3.21, 12.115], [9.937, 9.129, 15.811], [2.021, 5.082, 5.592], [1.091, 3.98, 6.39], [4.206, 3.589, 15.356], [3.043, 7.248, 13.174], [6.965, 6.523, 7.14], [9.318, 10.347, 10.07], [4.813, 4.902, 9.772], [1.161, 6.391, 9.742], [5.476, 10.496, 8.74], [8.073, 6.782, 9.538], [4.266, 1.364, 6.778], [8.49, 2.088, 7.148], [3.159, 6.142, 6.122], [2.283, 10.496, 5.807], [4.899, 0.034, 10.235], [1.05, 4.761, 11.725], [2.001, 2.387, 10.924], [5.174, 6.437, 10.187], [9.384, 10.019, 6.767], [2.674, 8.983, 6.32], [4.204, 9.258, 6.898], [2.622, 1.268, 6.79], [8.585, 3.684, 6.804], [8.774, 4.814, 7.984], [2.877, 6.382, 7.71], [1.884, 1.019, 9.982], [6.706, 0.15, 6.571], [2.934, 7.616, 5.438], [1.292, 8.655, 7.152], [3.011, 8.3, 14.365], [8.154, 0.487, 7.298], [1.854, 2.555, 6.212], [8.624, 8.99, 10.973], [3.211, 4.725, 9.646], [9.307, 1.066, 14.739], [7.056, 1.185, 13.62], [9.471, 7.399, 7.37], [5.861, 2.654, 11.825], [7.084, 4.106, 6.213], [7.055, 7.305, 11.86], [9.56, 7.811, 16.667], [5.77, 1.165, 11.067], [4.436, 7.464, 12.425], [10.009, 3.853, 5.957], [5.543, 4.683, 8.36], [0.394, 6.876, 16.85], [9.744, 6.66, 11.588], [8.452, 7.382, 10.969], [5.252, 3.791, 10.854], [3.385, 9.266, 15.637], [2.164, 1.002, 8.35], [5.534, 7.533, 11.296], [2.068, 5.464, 8.773], [10.282, 2.675, 12.579], [3.288, 0.178, 10.446], [8.587, 0.752, 11.378], [8.352, 6.4, 8.003], [6.032, 5.204, 6.887], [10.206, 9.215, 9.144], [9.376, 3.286, 23.917], [1.87, 10.146, 23.298], [10.133, 1.704, 21.969], [5.695, 1.256, 15.948], [1.468, 3.706, 16.055], [4.248, 10.044, 18.876], [3.312, 8.546, 23.747], [9.958, 0.033, 19.952], [7.668, 4.44, 21.893], [8.664, 1.583, 20.164], [9.954, 8.63, 25.562], [5.936, 3.615, 22.723], [1.9, 1.551, 25.223], [3.081, 1.51, 23.56], [7.305, 10.055, 12.349], [5.061, 5.615, 22.727], [6.07, 10.332, 17.621], [4.13, 3.328, 23.713], [8.687, 1.367, 23.712], [0.693, 10.441, 21.566], [2.848, 8.105, 21.804], [6.811, 4.702, 24.457], [6.046, 10.427, 22.572], [2.372, 5.068, 21.623], [9.766, 6.98, 23.676], [7.213, 7.693, 25.488], [5.938, 6.566, 24.536], [4.716, 6.673, 20.231], [9.881, 10.121, 23.422], [1.505, 3.502, 23.423], [1.981, 8.598, 25.377], [6.735, 2.158, 23.722], [4.837, 2.351, 13.111], [0.627, 6.872, 25.137], [1.724, 6.762, 23.438], [2.155, 1.665, 21.736], [6.243, 7.331, 21.547], [2.027, 7.157, 19.584], [1.893, 4.977, 25.446], [3.672, 1.347, 19.959], [2.793, 1.853, 17.754], [9.892, 3.346, 20.109], [8.606, 8.9, 19.897], [9.061, 4.89, 17.829], [8.72, 5.19, 23.678], [8.278, 9.326, 13.842], [0.881, 3.364, 21.433], [7.648, 1.1, 21.74], [1.063, 6.916, 21.472], [3.024, 5.122, 23.738], [0.512, 3.334, 25.117], [2.177, 3.076, 19.782], [8.383, 8.489, 24.083], [9.896, 1.369, 25.405], [3.408, 5.03, 19.86], [10.237, 5.327, 21.566], [6.458, 8.259, 18.535], [7.38, 10.283, 24.081], [5.87, 3.485, 18.501], [9.917, 5.16, 25.458], [10.422, 8.48, 21.212], [5.397, 8.338, 23.3], [7.446, 6.809, 23.134], [1.845, 4.986, 18.364], [3.942, 6.713, 24.798], [4.308, 10.47, 23.985], [4.848, 9.256, 16.296], [6.273, 6.295, 16.483], [8.55, 4.921, 20.089], [5.153, 9.076, 21.005], [4.742, 1.293, 21.683], [0.688, 10.219, 25.011], [5.409, 9.937, 13.466], [9.191, 8.14, 18.193], [1.534, 3.075, 17.843], [1.749, 7.305, 12.186], [7.549, 0.062, 19.172], [5.681, 6.672, 18.085], [5.053, 0.944, 14.34], [8.67, 2.427, 13.534], [2.267, 8.744, 16.716], [7.63, 10.132, 16.371], [2.152, 3.254, 13.49], [8.728, 3.863, 14.775], [8.044, 6.927, 20.496], [7.52, 3.152, 19.525], [2.365, 10.143, 20.312], [7.311, 3.203, 12.288], [4.491, 4.986, 18.099], [2.777, 4.357, 14.88], [6.772, 3.767, 16.735], [0.046, 2.234, 17.927], [7.509, 9.009, 21.796], [6.757, 5.485, 19.003], [3.973, 7.537, 18.112], [8.124, 4.963, 16.298], [3.641, 8.611, 19.953], [4.736, 3.622, 20.385], [3.124, 5.684, 13.619], [5.32, 1.612, 18.608], [2.117, 6.927, 17.437], [2.843, 5.908, 16.078]]}, "structure_after_r2SCAN": {"cell_angstrom": [10.5, 10.5, 31.0], "elements": "O O Si Si Si O O O Si O O Si O O Si O Si O Si Si O O O O O Si O Si O O O O Si O Si Si O O Si O O O O Si O O O O O O Si O O Si O O O O O O Si O Si O Si Si O O O Si Si O O O O O O O Hf O O Hf O Hf O Hf Hf O Hf O Hf Hf O O Hf O O O Hf O O O O O O Hf O O Hf O O Hf O O Hf O Hf O Hf O Hf Hf Hf O Hf O Hf O O O Hf O O O O O O O O O Hf O O Hf O O W O O W W Nb O O O O O O O O O W O O O O O Nb Nb O O O Nb O", "tags": "111000111001100110111010000111100000001000100111101011110011111010111000221111211121221112211211222122211221112111112111122122111212121122111112111111111111111111111111111111", "positions_angstrom": [[5.528, 9.054, 10.801], [8.599, 6.477, 15.609], [0.784, 6.235, 11.298], [5.177, 0.056, 7.177], [10.236, 8.836, 7.563], [8.065, 0.122, 8.876], [3.358, 0.088, 14.891], [0.338, 0.611, 10.318], [8.768, 9.817, 15.038], [1.141, 4.42, 7.957], [4.697, 5.555, 5.997], [1.251, 3.138, 11.986], [9.947, 8.819, 15.574], [2.021, 5.082, 5.592], [1.091, 3.98, 6.39], [4.188, 3.22, 15.284], [3.07, 7.032, 13.155], [6.965, 6.523, 7.14], [9.313, 10.33, 10.075], [4.8, 4.848, 9.766], [1.147, 6.396, 9.722], [5.476, 10.496, 8.74], [8.071, 6.758, 9.536], [4.266, 1.364, 6.778], [8.49, 2.088, 7.148], [3.159, 6.142, 6.122], [2.283, 10.496, 5.807], [4.855, -0.036, 10.213], [0.99, 4.685, 11.639], [2.04, 2.371, 10.791], [5.177, 6.377, 10.162], [9.384, 10.019, 6.767], [2.674, 8.983, 6.32], [4.204, 9.258, 6.898], [2.622, 1.268, 6.79], [8.585, 3.684, 6.804], [8.774, 4.814, 7.984], [2.877, 6.382, 7.71], [1.875, 0.968, 9.959], [6.706, 0.15, 6.571], [2.934, 7.616, 5.438], [1.292, 8.655, 7.152], [2.971, 8.055, 14.361], [8.154, 0.487, 7.298], [1.854, 2.555, 6.212], [8.584, 8.974, 10.919], [3.196, 4.714, 9.648], [9.354, 0.765, 14.476], [6.997, 1.023, 13.581], [9.471, 7.399, 7.37], [5.825, 2.561, 11.784], [7.084, 4.106, 6.213], [7.04, 7.296, 11.834], [9.585, 7.48, 16.408], [5.747, 1.075, 11.026], [4.44, 7.366, 12.408], [10.009, 3.853, 5.957], [5.543, 4.683, 8.36], [0.443, 6.564, 16.518], [9.742, 6.659, 11.582], [8.446, 7.365, 10.959], [5.221, 3.714, 10.826], [3.385, 9.038, 15.594], [2.164, 1.002, 8.35], [5.514, 7.464, 11.27], [2.068, 5.464, 8.773], [10.317, 2.533, 12.381], [3.248, 0.084, 10.425], [8.579, 0.699, 11.455], [8.352, 6.4, 8.003], [6.032, 5.204, 6.887], [10.206, 9.215, 9.144], [9.442, 2.847, 23.678], [1.936, 9.708, 23.059], [10.188, 1.281, 21.742], [5.701, 0.98, 15.874], [1.466, 3.411, 15.862], [4.285, 9.661, 18.696], [3.379, 8.108, 23.508], [10.006, -0.384, 19.736], [7.721, 3.983, 21.646], [8.698, 1.157, 19.941], [10.021, 8.191, 25.322], [6.034, 3.171, 22.558], [1.967, 1.113, 24.984], [3.148, 1.071, 23.321], [7.197, 9.925, 12.312], [5.136, 5.188, 22.476], [6.129, 9.96, 17.463], [4.196, 2.89, 23.474], [8.754, 0.928, 23.473], [0.741, 10.021, 21.34], [2.906, 7.67, 21.575], [6.878, 4.264, 24.218], [6.106, 9.97, 22.348], [2.418, 4.655, 21.378], [9.833, 6.541, 23.437], [7.28, 7.254, 25.249], [6.004, 6.128, 24.297], [4.727, 6.242, 19.993], [9.947, 9.683, 23.183], [1.572, 3.063, 23.184], [2.048, 8.159, 25.138], [6.814, 1.721, 23.547], [4.81, 2.24, 13.051], [0.694, 6.434, 24.898], [1.79, 6.323, 23.199], [2.209, 1.25, 21.504], [6.292, 6.863, 21.306], [2.003, 6.813, 19.352], [1.96, 4.538, 25.207], [3.733, 0.968, 19.768], [2.839, 1.52, 17.493], [9.94, 2.92, 19.864], [8.68, 8.464, 19.697], [9.112, 4.549, 17.61], [8.787, 4.751, 23.439], [8.169, 9.073, 13.72], [0.918, 2.945, 21.201], [7.688, 0.682, 21.524], [1.101, 6.482, 21.263], [3.091, 4.684, 23.498], [0.579, 2.896, 24.878], [2.186, 2.65, 19.552], [8.45, 8.051, 23.844], [9.963, 0.931, 25.166], [3.454, 4.584, 19.616], [10.282, 4.892, 21.349], [6.496, 7.824, 18.311], [7.447, 9.844, 23.842], [5.916, 3.062, 18.216], [9.983, 4.722, 25.219], [10.466, 8.051, 21.0], [5.464, 7.899, 23.06], [7.509, 6.369, 22.894], [1.853, 4.611, 18.188], [4.009, 6.274, 24.559], [4.375, 10.032, 23.746], [4.882, 8.95, 16.151], [6.291, 5.898, 16.255], [8.586, 4.482, 19.824], [5.222, 8.624, 20.77], [4.784, 0.839, 21.474], [0.755, 9.781, 24.772], [5.31, 9.817, 13.345], [9.251, 7.774, 17.95], [1.544, 2.698, 17.626], [1.768, 7.154, 12.195], [7.59, -0.378, 19.007], [5.7, 6.252, 17.864], [5.0, 0.807, 14.28], [8.708, 2.134, 13.284], [2.29, 8.506, 16.71], [7.705, 9.92, 16.231], [2.167, 3.1, 13.335], [8.804, 3.561, 14.56], [8.105, 6.486, 20.251], [7.566, 2.722, 19.25], [2.411, 9.721, 20.11], [7.297, 3.052, 12.204], [4.523, 4.555, 17.86], [2.821, 4.102, 14.778], [6.853, 3.393, 16.49], [0.078, 1.811, 17.656], [7.564, 8.558, 21.567], [6.755, 5.055, 18.806], [4.009, 7.127, 17.887], [8.177, 4.62, 16.066], [3.689, 8.212, 19.74], [4.723, 3.132, 20.1], [3.236, 5.46, 13.528], [5.393, 1.19, 18.436], [2.09, 6.642, 17.299], [2.883, 5.596, 15.967]]}, "run_times": ["melt and quench of 2 cells with the learned potential PET-MAD, 64 runs (174 atoms): 2,181 to 5,642 s each on 4 vCPUs (AMD EPYC, Intel Xeon).", "r²SCAN relaxation, 128 runs (174 atoms): 111 to 949 s each on 16 vCPUs (AMD EPYC, Intel Xeon).", "HSE06 single point, 4 runs (174 atoms): 442 to 530 s each on 16 vCPUs (AMD EPYC)."]}